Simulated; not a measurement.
{"material": "amorphous Si₃N₄ on GaN", "family": "amorphous insulators on GaN and silicon carbide", "design": {"channel": "GaN", "host": "Si", "guest": null, "share": 0.4, "nitrogen": 1}, "what": "one cell of amorphous Si₃N₄", "formula": "N76Si57", "method": "Quenched from the melt with the learned potential PET-MAD, which also gave the vibrations, and relaxed with its cell in r²SCAN (our DFT code). The gap with vibrations is from one snapshot, so its difference from the gap at rest is noisy. A gap is at Γ. It passes over one filled level for every 20 anions, and up to as many empty ones that are spread over fewer than ten atoms. The optical permittivity is from r²SCAN in VASP.", "check_against_measurements": {"summary": "Barriers for holes were compared with 18 photoemission values from three groups, mostly of simple oxides on GaN. A change of insulator within one group's values was 0.63 eV off, against 1.03 eV for predicting no change, but among the metal oxides alone it was hardly better than predicting no change. Barriers for electrons failed the same check (1.6 eV off, no better than no change), and oxynitrides, the interface's own dipole and the other properties are unchecked.", "properties": {"barrier for holes": {"bar": "missed, with an error in a change of 0.63 eV, where 0.5 was allowed and predicting no change gives 1.03", "least_change_taken_as_resolved": "0.65 eV"}}, "failed": {"barrier for electrons": "an error in a change of 1.63 eV, against a bar of 0.50 and 1.60 for predicting no change"}}, "known_limit": "Against 12 measured cases on GaN and SiC, ten of this method's conduction edges were within about 0.8 eV, as often high as low. MgO's was about 3 eV too low, and that of an oxide of Al and Ti 1.5 eV too high. So a change in the barrier for electrons between insulators was no better than predicting none.", "caveats": ["By our own rule, a cell is partly crystallised if its cations' strongest Bragg peak is over half a perfect crystal's. Glassy ones have 0.15 to 0.4 of it, and some lie between.", "The hybrid's gaps of these glasses can miss those of real films by about 2 eV either way. Silica's is 9.9 eV against a measured 8.9 (Afanas'ev and Stesmans, 2000), and MgO's barriers on GaN are 2.3 eV for holes and 0.1 for electrons, against a measured 1.2 and 2.8 (Supardan and colleagues, 2019)."], "quench_ps": 13.8, "partly_crystallised": false, "density_g_cm3": 2.739, "optical_permittivity_zz": 3.862, "gap_ev": {"r2scan": 3.078, "hse06": 3.993, "dielectric_dependent_pbe0": 4.825, "dielectric_dependent_pbe0_with_vibrations": 4.667}, "cations": {"Si": {"anions_around": 4.018, "median_bond_angstrom": 1.746}}, "largest_force_left_ev_angstrom": 0.041, "structure_from_learned_potential": {"lattice_angstrom": [[11.743, 0.0, 0.0], [0.0, 11.743, 0.0], [0.0, 0.0, 11.743]], "sites_fractional": [["Si", 0.3914, 0.133, 0.7563], ["Si", 0.8783, 0.7744, 0.8762], ["Si", 0.746, 0.2612, 0.0749], ["Si", 0.999, 0.584, 0.9684], ["N", 0.1463, 0.287, 0.676], ["Si", 0.7077, 0.7996, 0.7028], ["N", 0.6233, 0.1533, 0.3188], ["Si", 0.2113, 0.9976, 0.5732], ["N", 0.3645, 0.4241, 0.5712], ["Si", 0.1359, 0.3191, 0.3085], ["N", 0.4948, 0.0086, 0.0012], ["Si", 0.347, 0.0251, 0.948], ["N", 0.6404, 0.7428, 0.3509], ["N", 0.5285, 0.57, 0.2014], ["Si", 0.671, 0.6825, 0.4887], ["N", 0.7, 0.4069, 0.1069], ["Si", 0.907, 0.2706, 0.4078], ["N", 0.8629, 0.1293, 0.4162], ["N", 0.9664, 0.8787, 0.9472], ["N", 0.9587, 0.5273, 0.4385], ["Si", 0.4207, 0.5595, 0.5436], ["Si", 0.949, 0.2051, 0.1611], ["N", 0.7176, 0.6272, 0.137], ["Si", 0.3644, 0.7797, 0.9397], ["N", 0.371, 0.8208, 0.0847], ["N", 0.4529, 0.2341, 0.1351], ["Si", 0.3244, 0.8999, 0.7154], ["N", 0.6023, 0.3496, 0.5443], ["N", 0.0709, 0.4642, 0.9349], ["Si", 0.6153, 0.8753, 0.2956], ["N", 0.2239, 0.8514, 0.6115], ["N", 0.2598, 0.4164, 0.0638], ["Si", 0.0789, 0.2285, 0.8062], ["N", 0.5723, 0.572, 0.9542], ["Si", 0.3407, 0.9413, 0.3504], ["N", 0.8436, 0.8001, 0.7405], ["N", 0.2766, 0.4427, 0.8071], ["N", 0.1361, 0.4668, 0.2917], ["Si", 0.1653, 0.7182, 0.5857], ["N", 0.1602, 0.2641, 0.9212], ["N", 0.3979, 0.2535, 0.6784], ["Si", 0.5596, 0.9543, 0.8601], ["Si", 0.9448, 0.3809, 0.9381], ["N", 0.7288, 0.957, 0.3467], ["Si", 0.1704, 0.0141, 0.1538], ["Si", 0.6023, 0.5264, 0.0806], ["Si", 0.5103, 0.1696, 0.0097], ["N", 0.3506, 0.4199, 0.2435], ["N", 0.3114, 0.659, 0.9038], ["N", 0.8087, 0.1654, 0.1868], ["Si", 0.5605, 0.9598, 0.652], ["Si", 0.5026, 0.7091, 0.6656], ["Si", 0.9561, 0.668, 0.2063], ["N", 0.4007, 0.5783, 0.3977], ["Si", 0.0326, 0.6259, 0.7304], ["Si", 0.2792, 0.1505, 0.3521], ["Si", 0.8076, 0.5046, 0.1066], ["N", 0.6071, 0.0353, 0.5325], ["Si", 0.9391, 0.8456, 0.6443], ["N", 0.2581, 0.6403, 0.2105], ["N", 0.1722, 0.6339, 0.7078], ["Si", 0.725, 0.9414, 0.4943], ["N", 0.6291, 0.8501, 0.1481], ["N", 0.6694, 0.8259, 0.5628], ["Si", 0.8443, 0.4948, 0.3537], ["N", 0.2667, 0.0293, 0.2585], ["N", 0.8729, 0.5058, 0.9787], ["Si", 0.9889, 0.3706, 0.6659], ["N", 0.2944, 0.0257, 0.4607], ["N", 0.2349, 0.0532, 0.0288], ["Si", 0.6444, 0.6247, 0.2696], ["Si", 0.7509, 0.7682, 0.0964], ["N", 0.8717, 0.9348, 0.5418], ["Si", 0.294, 0.36, 0.6882], ["Si", 0.6182, 0.6917, 0.8992], ["N", 0.3848, 0.6245, 0.6738], ["N", 0.5253, 0.8139, 0.929], ["N", 0.031, 0.9257, 0.7132], ["Si", 0.3275, 0.3124, 0.1504], ["N", 0.4257, 0.183, 0.3814], ["N", 0.7522, 0.7544, 0.9497], ["N", 0.8818, 0.7943, 0.1542], ["N", 0.8992, 0.2833, 0.0398], ["Si", 0.9152, 0.5997, 0.5552], ["N", 0.0536, 0.1091, 0.1168], ["N", 0.9772, 0.2933, 0.5389], ["N", 0.5477, 0.6334, 0.549], ["N", 0.8936, 0.5306, 0.2201], ["N", 0.3032, 0.8078, 0.3196], ["N", 0.0552, 0.0972, 0.8683], ["Si", 0.5154, 0.2441, 0.2759], ["Si", 0.7566, 0.0995, 0.3058], ["N", 0.0344, 0.7033, 0.3139], ["N", 0.9675, 0.5112, 0.6665], ["Si", 0.4587, 0.4868, 0.2968], ["Si", 0.2936, 0.6675, 0.357], ["Si", 0.2029, 0.4038, 0.9328], ["N", 0.1908, 0.2501, 0.4307], ["N", 0.7973, 0.3588, 0.3874], ["N", 0.1371, 0.8689, 0.138], ["Si", 0.2407, 0.4995, 0.1894], ["Si", 0.1271, 0.1405, 0.9918], ["N", 0.9574, 0.313, 0.7976], ["N", 0.3889, 0.1611, 0.9023], ["N", 0.503, 0.0453, 0.7578], ["N", 0.2285, 0.2405, 0.2271], ["N", 0.7874, 0.6465, 0.5603], ["N", 0.9777, 0.6686, 0.8539], ["Si", 0.6575, 0.3953, 0.4202], ["N", 0.2843, 0.0436, 0.6958], ["Si", 0.5323, 0.0761, 0.4075], ["Si", 0.0119, 0.8178, 0.077], ["N", 0.6188, 0.6983, 0.7553], ["Si", 0.108, 0.2239, 0.5422], ["Si", 0.9446, 0.0486, 0.5015], ["N", 0.1915, 0.6415, 0.463], ["N", 0.4549, 0.8514, 0.66], ["Si", 0.2921, 0.5926, 0.782], ["N", 0.7006, 0.5406, 0.3777], ["N", 0.6466, 0.1973, 0.9976], ["Si", 0.2591, 0.7836, 0.1791], ["N", 0.0788, 0.077, 0.5435], ["Si", 0.5095, 0.8717, 0.0682], ["N", 0.4913, 0.9502, 0.3366], ["Si", 0.021, 0.9628, 0.8428], ["Si", 0.0804, 0.5838, 0.3727], ["N", 0.552, 0.3767, 0.3214], ["N", 0.033, 0.6697, 0.0763], ["N", 0.9963, 0.2721, 0.289], ["N", 0.3205, 0.9011, 0.8652], ["N", 0.0086, 0.7176, 0.6027], ["N", 0.6625, 0.9265, 0.7605], ["Si", 0.4697, 0.3208, 0.5694]]}, "structure_after_r2scan": {"lattice_angstrom": [[11.76, 0.115, 0.057], [0.115, 11.724, -0.098], [0.057, -0.098, 11.721]], "sites_fractional": [["Si", 0.3951, 0.1304, 0.7552], ["Si", 0.877, 0.7768, 0.878], ["Si", 0.747, 0.2606, 0.0744], ["Si", 0.9997, 0.5845, 0.9693], ["N", 0.1475, 0.2849, 0.675], ["Si", 0.7157, 0.779, 0.6898], ["N", 0.6238, 0.1534, 0.3201], ["Si", 0.2133, 0.9981, 0.5741], ["N", 0.3658, 0.4219, 0.5702], ["Si", 0.1346, 0.3206, 0.3085], ["N", 0.4966, 0.007, 0.0012], ["Si", 0.3509, 0.0257, 0.9469], ["N", 0.6395, 0.745, 0.3487], ["N", 0.5292, 0.5706, 0.2014], ["Si", 0.6659, 0.6824, 0.484], ["N", 0.7021, 0.4072, 0.1058], ["Si", 0.9066, 0.2704, 0.4074], ["N", 0.8646, 0.129, 0.4144], ["N", 0.9646, 0.8806, 0.9496], ["N", 0.9531, 0.533, 0.4417], ["Si", 0.4199, 0.558, 0.543], ["Si", 0.9489, 0.2067, 0.1609], ["N", 0.718, 0.6265, 0.1367], ["Si", 0.3656, 0.7792, 0.9393], ["N", 0.3715, 0.8207, 0.0856], ["N", 0.4556, 0.233, 0.1359], ["Si", 0.3251, 0.8985, 0.7161], ["N", 0.604, 0.3497, 0.5444], ["N", 0.0717, 0.4626, 0.9356], ["Si", 0.6156, 0.8775, 0.2939], ["N", 0.223, 0.8518, 0.6125], ["N", 0.259, 0.4144, 0.0637], ["Si", 0.0808, 0.2278, 0.8052], ["N", 0.5743, 0.5706, 0.953], ["Si", 0.3411, 0.9426, 0.3501], ["N", 0.8455, 0.8017, 0.7427], ["N", 0.2765, 0.4415, 0.8057], ["N", 0.1352, 0.4687, 0.2927], ["Si", 0.1644, 0.7189, 0.5876], ["N", 0.1636, 0.2628, 0.9183], ["N", 0.3994, 0.2497, 0.6759], ["Si", 0.5606, 0.9468, 0.8549], ["Si", 0.9463, 0.3809, 0.9388], ["N", 0.7299, 0.9571, 0.3449], ["Si", 0.172, 0.0154, 0.1524], ["Si", 0.6048, 0.5274, 0.0792], ["Si", 0.5134, 0.1668, 0.0093], ["N", 0.3526, 0.4221, 0.2409], ["N", 0.3098, 0.6596, 0.9043], ["N", 0.81, 0.1665, 0.1868], ["Si", 0.5641, 0.9471, 0.6474], ["Si", 0.5022, 0.7036, 0.6684], ["Si", 0.9546, 0.6693, 0.2075], ["N", 0.3985, 0.5796, 0.3982], ["Si", 0.0322, 0.627, 0.7318], ["Si", 0.2795, 0.1534, 0.3514], ["Si", 0.8093, 0.5032, 0.1073], ["N", 0.6043, 0.0359, 0.5317], ["Si", 0.9382, 0.8498, 0.6473], ["N", 0.2569, 0.6414, 0.2112], ["N", 0.1716, 0.6329, 0.7076], ["Si", 0.7238, 0.9435, 0.493], ["N", 0.6286, 0.8504, 0.1467], ["N", 0.6617, 0.8308, 0.5596], ["Si", 0.8442, 0.4959, 0.354], ["N", 0.2645, 0.03, 0.2599], ["N", 0.8745, 0.5069, 0.9795], ["Si", 0.9848, 0.3728, 0.667], ["N", 0.2967, 0.0285, 0.4621], ["N", 0.2378, 0.0545, 0.0283], ["Si", 0.6436, 0.6254, 0.2685], ["Si", 0.7501, 0.7673, 0.096], ["N", 0.8696, 0.9369, 0.5435], ["Si", 0.2942, 0.3573, 0.6859], ["Si", 0.62, 0.6884, 0.8967], ["N", 0.3852, 0.6207, 0.6754], ["N", 0.5244, 0.8095, 0.9283], ["N", 0.0289, 0.9297, 0.715], ["Si", 0.3291, 0.3119, 0.1501], ["N", 0.4254, 0.1854, 0.3802], ["N", 0.7513, 0.7526, 0.9498], ["N", 0.8795, 0.794, 0.154], ["N", 0.9005, 0.284, 0.0404], ["Si", 0.9103, 0.6056, 0.5603], ["N", 0.056, 0.1116, 0.1166], ["N", 0.9754, 0.2943, 0.5397], ["N", 0.546, 0.6318, 0.5467], ["N", 0.8931, 0.5315, 0.2215], ["N", 0.3023, 0.8092, 0.3206], ["N", 0.0545, 0.0992, 0.8702], ["Si", 0.5168, 0.2451, 0.2767], ["Si", 0.7579, 0.0996, 0.3053], ["N", 0.0284, 0.7053, 0.3173], ["N", 0.9631, 0.5141, 0.6683], ["Si", 0.4586, 0.4886, 0.2956], ["Si", 0.2915, 0.6695, 0.3574], ["Si", 0.2045, 0.4025, 0.9319], ["N", 0.1873, 0.2506, 0.4299], ["N", 0.7972, 0.3611, 0.3872], ["N", 0.1366, 0.8703, 0.1379], ["Si", 0.2399, 0.5002, 0.1897], ["Si", 0.1293, 0.1417, 0.9911], ["N", 0.9585, 0.3137, 0.7978], ["N", 0.3944, 0.1607, 0.9023], ["N", 0.5057, 0.0394, 0.7549], ["N", 0.2311, 0.2422, 0.2276], ["N", 0.7815, 0.6627, 0.5709], ["N", 0.9785, 0.6702, 0.8569], ["Si", 0.657, 0.3965, 0.4211], ["N", 0.286, 0.0431, 0.6968], ["Si", 0.5315, 0.0777, 0.4082], ["Si", 0.0111, 0.8192, 0.0782], ["N", 0.621, 0.6879, 0.7525], ["Si", 0.1063, 0.2232, 0.5422], ["Si", 0.9446, 0.048, 0.5019], ["N", 0.1881, 0.6441, 0.4621], ["N", 0.4536, 0.8451, 0.6599], ["Si", 0.2911, 0.5913, 0.7825], ["N", 0.7005, 0.5457, 0.3828], ["N", 0.6495, 0.1944, 0.9982], ["Si", 0.2592, 0.7845, 0.1792], ["N", 0.0785, 0.0767, 0.5439], ["Si", 0.509, 0.8709, 0.0673], ["N", 0.491, 0.9523, 0.3347], ["Si", 0.0166, 0.9659, 0.8458], ["Si", 0.0769, 0.5866, 0.3751], ["N", 0.5534, 0.3787, 0.3213], ["N", 0.0344, 0.6699, 0.0783], ["N", 0.9958, 0.2746, 0.2885], ["N", 0.322, 0.9006, 0.8656], ["N", 0.0074, 0.7186, 0.605], ["N", 0.6606, 0.9101, 0.7564], ["Si", 0.4722, 0.3193, 0.5708]]}, "run_times": ["r²SCAN and HSE06 on the channel's crystal in our DFT code (4 atoms): 11 s on 16 vCPUs (Intel Xeon).", "melt, quench and vibrations of the glass with PET-MAD, 6 runs (133 atoms): 1,193 to 2,616 s each on 4 vCPUs (AMD EPYC, Intel Xeon).", "r²SCAN relaxation of the glass in our DFT code, 4 runs (133 atoms): 79 to 290 s each on 16 vCPUs (AMD EPYC, Intel Xeon).", "levels of the glass in our DFT code, once with HSE06 and twice with dielectric-dependent PBE0, 4 runs (133 atoms): 159 to 554 s each on 16 vCPUs (AMD EPYC).", "r²SCAN relaxation of the glass in our DFT code, with no result, 2 runs: 426 to 489 s each on 16 vCPUs (AMD EPYC, Intel Xeon).", "melt and quench of the insulator on the channel with PET-MAD, 10 runs (314 atoms): 800 to 1,929 s each on 16 vCPUs (AMD EPYC, Intel Xeon).", "r²SCAN relaxation of the stack in our DFT code, 10 runs (404 atoms): 319 to 2,938 s each on 16 vCPUs (AMD EPYC, Intel Xeon)."]}